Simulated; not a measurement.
{"formula": "SrSn2F6", "space_group": "C2/c", "property": "elastic stiffness", "method": {"name": "r²SCAN, from the stresses under strains of about 1% with the atoms relaxed, at 0 K", "program": "dft", "known_error": "In our tests of r²SCAN on semiconductors and insulators without moments, the bulk modulus was typically 6% from the measured one (167 crystals), and the shear modulus 4%, mostly too high (57)."}, "notes": ["The constants are the independent ones, in Voigt's notation, with x along a and y in the plane of a and b.", "The values leave out spin–orbit coupling.", "The remaining notes are on the crystal's structure and ground state.", "The gap of a halide in r²SCAN is typically 25 to 35% too narrow, by our tests."], "caution": "The crystal's structure or ground state is in some doubt; see the notes after the results.", "structure": {"cell": {"a": 9.758, "b": 11.826, "c": 5.531, "beta": 106.26}, "sites": [["Sr", "4e", 0, 0.131, 0.25], ["Sn", "8f", 0.1793, 0.3903, 0.074], ["F", "8f", 0.1343, 0.1992, 0.9556], ["F", "8f", 0.142, 0.3145, 0.3831], ["F", "8f", 0.1463, 0.0321, 0.6404]], "relaxed_in": "r²SCAN", "starting_structure": "a calculated one from the Alexandria database"}, "values": {"bulk_modulus_GPa": null, "shear_modulus_GPa": null, "young_modulus_GPa": null, "poisson_ratio": null, "elastically_stable": false, "elastic_constants_GPa": {"C11": 45.9, "C12": 27.8, "C13": 12.8, "C22": 63.9, "C23": 16.2, "C33": 25.9, "C44": -1.5, "C55": 12.2, "C66": 26.4, "C15": -6.4, "C25": -3.6, "C35": -1.2, "C46": -7.4}, "density_g_per_cm3": 4.76}, "ground_state": {"method": "r²SCAN", "program": "dft", "energy_above_hull_meV_per_atom": 38, "magnetic_order": "none"}, "notes_on_the_results": {"notes": ["The crystal is mechanically unstable, and has no moduli: a strain in the proportions ε₄ = 1, ε₆ = 0.2 lowers its energy.", "The remaining notes are on the crystal's structure and ground state.", "The crystal lies 38 meV per atom above another structure of this formula, one built by analogy in space group P-1."]}, "run_times": {"this_property": ["r²SCAN relaxation in a fixed cell for the elastic constants, 9 runs (18 atoms, 75 k-points): from 13 s to 22 s (both of those: 5 steps) on 16 vCPUs (AMD EPYC), summing to 2.5 min."]}}